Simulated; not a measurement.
{"material": "amorphous SiO₂/largely crystalline HfO₂ with an oxide layer of 50% Gd and 50% Ti", "family": "dipole layers between amorphous silica and largely crystalline hafnia", "design": {"dopant": "Gd", "codopant": "Ti", "share": 50}, "added_cations_1e14_per_cm2": {"Gd": 3.63, "Ti": 3.63}, "method": "Learned potentials made this structure. NEP89 quenched the two films, and PET-MAD relaxed them, and then, with every mass set to 25 u, melted the middle of the stack at 5000 K, held it at 3200 K for 4.5 ps, cooled it to 1400 K in 9 ps and then to 100 K, and relaxed it. r²SCAN in VASP at 420 eV (PAW, Γ point, dipole correction) then relaxed it for up to 12 steps, towards 0.12 eV/Å. Atoms tagged 0 stayed where the potentials put them, and those tagged 2 moved as one body. A threshold shift is the vacuum step of a blank, which is the same stack with a layer of HfO₂, less this stack's. The learned potential is poor for open 4f shells, so it melted Y in place of Gd, and only the DFT relaxation tells the two apart. There Gd is trivalent, with its 4f electrons held in the core, so their levels are left out of the gap. Our DFT code has no PAW file of Eu, Gd or Yb with 4f in the core, so VASP calculated these cells. The undoped ones are our DFT code's.", "check_against_measurements": "This method missed its check: for six elements, differences between mean shifts were 0.32 V off, where 0.25 was allowed and predicting no change gives 0.44. That supports a large change's direction, and not its size. The other quantities are unchecked. Measured with Gd alone, in other stacks: about −0.35 V from a cap of unknown dose, though +0.11 V without the gate's silicon overlayer (Caraveo-Frescas et al., Applied Physics Letters, 2012). Measured with Ti alone, in other stacks: about +0.25 V for 1 nm of its oxide (Maeng et al., Applied Physics Letters 96, 082905, 2010).", "limits": "There is no silicon channel, gate metal or fixed charge, and the layer was put at the interface by hand. The potentials have no explicit long-range electrostatics. PET-MAD's energies favour large dipoles more than r²SCAN's do, so it probably exaggerates differences between layers. The slab's free faces can set its gap. The melt's height is fixed by an assumed volume for each oxide, which the added thickness mostly repeats.", "note": "This is one small glass. Its step scatters from glass to glass by 0.6 to 1.2 V, depending on the layer, so only the mean of many is a prediction. A state's shares are of its weight inside VASP's PAW spheres, and another division would give other shares.", "zero_of_the_shifts": "The blank only adds HfO₂ to HfO₂, which should shift nothing, yet its vacuum step lies 0.26 ± 0.05 V from that of the stack with no layer, for an unknown cause. So the zero of these shifts is unsure by about that much, and those from the blank were mostly more negative than the measured ones.", "threshold_shift_of_all_cells_V": {"mean": -0.309, "standard_error": 0.072, "cells": 126, "mean_from_the_stack_with_no_layer": -0.04}, "r2SCAN": {"vacuum_step_hafnia_less_silica_eV": -2.286, "slab_gap_eV": 2.96, "highest_filled_state_shares": {"O": 0.94, "Si": 0.01, "Hf": 0.0, "Ti": 0.01, "Gd": 0.05}, "lowest_empty_state_shares": {"O": 0.09, "Si": 0.0, "Hf": 0.05, "Ti": 0.86, "Gd": 0.01}, "threshold_shift_V": 1.056, "largest_force_left_eV_per_angstrom": 0.146, "dopants": {"Gd": {"effective_coordination_number": 4.95, "oxygen_bond_angstrom": 2.254, "share_of_its_oxygens_on_Si": 0.29, "share_of_its_oxygens_on_Hf": 0.71}, "Ti": {"effective_coordination_number": 4.73, "oxygen_bond_angstrom": 1.912, "share_of_its_oxygens_on_Si": 0.25, "share_of_its_oxygens_on_Hf": 0.7}}, "Si_O_Si_bridges": 40, "oxygens_on_one_Si": 16, "O_O_bonds": 0}, "structure_from_the_learned_potentials": {"cell_angstrom": [10.5, 10.5, 29.0], "elements": "O Si O O Si Si O O O O O Si O Si O Si O O Si O O O O Si Si O Si O Si O Si O O O Si Si O O Si O O O Si O Si O Si Si Si O O O Si Si O O O Si O O O O O O O Si O O O O O O O O O Hf Hf O O O O O O O O Hf O O O O O O O Hf O O O O O O Hf Hf O O O O Hf O Hf Hf O O O Hf Hf O O O O Hf O O O Hf O Hf O O O Hf Hf Hf O Hf O Hf O Hf Hf Hf Hf O O Hf O O O O O O O O O Ti O Gd O O Gd Gd Ti Gd O Ti O Ti", "tags": "1000001100100110001011011011110010101011100100010011000011100010000010102122111222221221122212122111122111111221111212211121222222222211112211111111111111111111111111", "positions_angstrom": [[8.426, 9.406, 9.641], [5.124, 1.172, 6.245], [5.323, 3.706, 8.583], [8.865, 1.651, 5.948], [7.66, 2.62, 6.467], [10.136, 1.412, 6.918], [4.539, 2.994, 14.925], [4.108, 0.401, 10.322], [8.237, 4.099, 6.214], [4.528, 6.225, 8.589], [0.167, 8.766, 12.181], [8.641, 9.618, 8.075], [7.549, 8.554, 5.223], [2.946, 0.212, 16.033], [2.341, 2.982, 12.157], [0.167, 6.698, 8.609], [8.772, 8.165, 7.373], [3.753, 8.69, 9.05], [3.012, 10.076, 9.454], [9.89, 0.076, 7.796], [0.454, 3.996, 10.418], [5.173, 1.092, 12.661], [0.75, 8.021, 7.813], [9.905, 7.433, 11.664], [1.664, 9.405, 12.089], [2.434, 0.303, 8.109], [7.34, 8.663, 10.593], [8.275, 7.754, 11.599], [2.015, 3.376, 10.63], [3.197, 4.231, 9.915], [5.025, 7.752, 8.633], [9.002, 6.321, 5.404], [6.227, 1.811, 10.327], [10.246, 2.674, 7.946], [6.961, 8.589, 14.962], [6.013, 2.256, 8.78], [10.303, 1.916, 13.359], [3.163, 4.462, 7.186], [0.006, 2.59, 9.574], [7.957, 7.288, 14.982], [6.457, 9.822, 11.303], [3.552, 1.296, 5.865], [1.809, 5.321, 6.883], [1.839, 0.299, 12.898], [9.44, 5.14, 6.433], [1.423, 5.681, 8.436], [2.34, 0.419, 6.499], [10.489, 5.218, 13.97], [8.935, 7.883, 5.764], [7.305, 10.165, 7.35], [1.866, 9.63, 10.496], [9.169, 4.293, 13.799], [4.047, 4.688, 8.578], [1.264, 8.144, 6.264], [5.156, 1.198, 7.883], [0.493, 4.634, 6.163], [6.267, 7.818, 9.703], [5.459, 0.61, 11.178], [9.288, 1.969, 10.372], [9.471, 5.82, 7.91], [0.996, 1.225, 6.093], [10.416, 8.448, 5.36], [10.392, 6.246, 12.686], [2.024, 6.709, 6.017], [6.22, 2.295, 5.755], [6.49, 9.203, 6.302], [7.465, 2.416, 8.071], [5.609, 8.139, 7.158], [10.335, 7.052, 10.138], [2.268, 9.375, 5.976], [1.553, 2.017, 9.803], [5.518, 10.246, 5.567], [4.272, 5.175, 23.727], [0.077, 6.688, 18.069], [6.756, 10.424, 21.959], [8.231, 3.424, 23.346], [6.668, 8.755, 18.587], [7.861, 2.692, 18.76], [0.219, 8.516, 20.014], [1.506, 3.421, 21.96], [4.274, 8.673, 23.724], [6.753, 3.425, 21.964], [9.478, 3.432, 21.759], [4.274, 1.674, 23.724], [7.748, 9.968, 14.549], [5.641, 5.175, 22.254], [4.231, 10.426, 21.767], [8.095, 0.004, 18.322], [8.162, 8.663, 20.009], [1.506, 6.92, 21.963], [1.832, 1.669, 23.774], [9.526, 1.676, 23.712], [10.34, 6.014, 15.407], [0.392, 5.171, 22.246], [3.151, 0.646, 17.569], [7.086, 8.675, 23.775], [1.831, 5.168, 23.776], [10.315, 1.685, 20.018], [2.872, 8.85, 19.221], [5.358, 1.808, 20.063], [9.404, 3.542, 19.672], [0.396, 8.67, 22.243], [4.227, 6.926, 21.768], [5.442, 6.933, 18.194], [2.531, 6.699, 18.015], [9.733, 1.52, 16.379], [3.994, 3.468, 19.601], [2.627, 3.896, 17.747], [8.655, 10.376, 16.348], [0.396, 1.67, 22.242], [7.086, 1.673, 23.774], [7.354, 2.368, 13.922], [0.525, 10.305, 18.233], [6.682, 5.274, 18.353], [5.657, 1.503, 14.533], [1.832, 8.672, 23.774], [9.756, 8.643, 16.612], [6.755, 6.924, 21.964], [1.508, 10.421, 21.957], [9.282, 6.928, 19.681], [5.287, 8.632, 20.137], [2.779, 5.174, 19.963], [9.524, 5.176, 23.72], [9.584, 10.242, 19.665], [9.526, 8.672, 23.715], [8.232, 6.922, 23.347], [4.226, 3.429, 21.769], [9.479, 6.925, 21.758], [7.084, 5.174, 23.777], [2.977, 3.42, 23.353], [8.232, 10.422, 23.344], [5.643, 1.673, 22.252], [9.482, 10.424, 21.758], [2.978, 10.42, 23.35], [2.012, 1.449, 15.462], [3.674, 8.255, 14.536], [2.766, 1.833, 19.708], [3.964, 6.982, 19.582], [2.978, 6.92, 23.353], [5.644, 8.674, 22.252], [3.909, 0.12, 19.546], [8.108, 5.184, 19.78], [0.174, 5.237, 20.157], [1.272, 8.43, 17.869], [6.852, 1.554, 16.416], [7.889, 4.989, 16.732], [5.616, 8.255, 14.181], [3.496, 6.45, 15.115], [5.544, 0.017, 18.372], [2.737, 8.413, 12.824], [7.956, 7.08, 18.085], [4.265, 10.417, 15.147], [6.81, 8.978, 16.558], [6.4, 1.793, 18.231], [5.334, 5.172, 20.075], [3.107, 4.429, 15.53], [5.442, 3.471, 18.046], [0.114, 3.806, 18.102], [8.485, 3.179, 15.64], [8.689, 2.741, 12.267], [1.481, 5.218, 18.608], [1.212, 1.88, 17.802], [2.311, 9.146, 16.09], [1.506, 1.972, 13.52], [1.284, 4.237, 14.269], [9.014, 6.818, 16.356]]}, "structure_after_r2SCAN": {"cell_angstrom": [10.5, 10.5, 29.0], "elements": "O Si O O Si Si O O O O O Si O Si O Si O O Si O O O O Si Si O Si O Si O Si O O O Si Si O O Si O O O Si O Si O Si Si Si O O O Si Si O O O Si O O O O O O O Si O O O O O O O O O Hf Hf O O O O O O O O Hf O O O O O O O Hf O O O O O O Hf Hf O O O O Hf O Hf Hf O O O Hf Hf O O O O Hf O O O Hf O Hf O O O Hf Hf Hf O Hf O Hf O Hf Hf Hf Hf O O Hf O O O O O O O O O Ti O Gd O O Gd Gd Ti Gd O Ti O Ti", "tags": "1000001100100110001011011011110010101011100100010011000011100010000010102122111222221221122212122111122111111221111212211121222222222211112211111111111111111111111111", "positions_angstrom": [[8.372, 9.455, 9.64], [5.124, 1.172, 6.245], [5.323, 3.706, 8.583], [8.865, 1.651, 5.948], [7.66, 2.62, 6.467], [10.136, 1.412, 6.918], [4.111, 3.311, 14.725], [4.089, 0.435, 10.243], [8.237, 4.099, 6.214], [4.528, 6.225, 8.589], [-0.13, 9.102, 11.979], [8.641, 9.618, 8.075], [7.549, 8.554, 5.223], [2.461, 0.699, 15.882], [2.092, 3.361, 12.194], [0.167, 6.698, 8.609], [8.772, 8.165, 7.373], [3.753, 8.69, 9.05], [2.998, 10.07, 9.429], [9.89, 0.076, 7.796], [0.349, 4.126, 10.289], [4.945, 1.185, 12.574], [0.75, 8.021, 7.813], [9.788, 7.654, 11.563], [1.373, 9.718, 11.991], [2.434, 0.303, 8.109], [7.261, 8.74, 10.578], [8.149, 7.79, 11.563], [1.904, 3.547, 10.605], [3.176, 4.274, 9.908], [5.025, 7.752, 8.633], [9.002, 6.321, 5.404], [6.212, 1.867, 10.348], [10.246, 2.674, 7.946], [6.484, 9.175, 14.747], [6.013, 2.256, 8.78], [9.866, 2.312, 13.216], [3.163, 4.462, 7.186], [-0.053, 2.646, 9.57], [7.529, 7.922, 14.778], [6.388, 9.894, 11.302], [3.552, 1.296, 5.865], [1.809, 5.321, 6.883], [1.448, 0.658, 12.723], [9.44, 5.14, 6.433], [1.423, 5.681, 8.436], [2.34, 0.419, 6.499], [10.123, 5.567, 13.867], [8.935, 7.883, 5.764], [7.305, 10.165, 7.35], [1.801, 9.728, 10.438], [8.788, 4.735, 13.479], [4.047, 4.688, 8.578], [1.264, 8.144, 6.264], [5.156, 1.198, 7.883], [0.493, 4.634, 6.163], [6.23, 7.846, 9.714], [5.381, 0.662, 11.155], [9.199, 2.057, 10.336], [9.471, 5.82, 7.91], [0.996, 1.225, 6.093], [10.416, 8.448, 5.36], [10.371, 6.607, 12.658], [2.024, 6.709, 6.017], [6.22, 2.295, 5.755], [6.49, 9.203, 6.302], [7.465, 2.416, 8.071], [5.609, 8.139, 7.158], [10.27, 7.14, 10.098], [2.268, 9.375, 5.976], [1.493, 2.109, 9.889], [5.518, 10.246, 5.567], [3.612, 5.863, 23.452], [-0.586, 7.301, 17.818], [6.096, 11.111, 21.684], [7.571, 4.112, 23.071], [6.07, 9.434, 18.34], [7.251, 3.328, 18.534], [-0.426, 9.164, 19.749], [0.846, 4.108, 21.686], [3.614, 9.36, 23.449], [6.093, 4.113, 21.689], [8.818, 4.12, 21.484], [3.614, 2.362, 23.449], [7.21, 10.598, 14.344], [4.981, 5.863, 21.979], [3.571, 11.114, 21.492], [7.535, 0.62, 18.068], [7.534, 9.324, 19.763], [0.846, 7.608, 21.688], [1.172, 2.356, 23.499], [8.866, 2.364, 23.438], [9.739, 6.341, 15.28], [-0.267, 5.859, 21.971], [2.602, 1.234, 17.391], [6.426, 9.363, 23.5], [1.171, 5.856, 23.501], [9.678, 2.362, 19.768], [2.248, 9.513, 19.021], [4.734, 2.508, 19.796], [8.775, 4.208, 19.41], [-0.264, 9.358, 21.968], [3.568, 7.614, 21.493], [4.802, 7.638, 17.956], [1.87, 7.375, 17.826], [9.194, 2.136, 16.158], [3.351, 4.133, 19.344], [2.06, 4.509, 17.578], [8.154, 10.982, 16.141], [-0.264, 2.358, 21.968], [6.427, 2.361, 23.499], [6.879, 2.904, 13.706], [-0.074, 10.958, 18.015], [6.03, 5.98, 18.11], [5.303, 1.875, 14.367], [1.172, 9.36, 23.499], [9.247, 9.258, 16.422], [6.095, 7.611, 21.689], [0.849, 11.109, 21.683], [8.632, 7.592, 19.431], [4.656, 9.321, 19.879], [2.15, 5.835, 19.737], [8.865, 5.864, 23.445], [8.976, 10.914, 19.414], [8.866, 9.36, 23.44], [7.572, 7.61, 23.072], [3.566, 4.117, 21.494], [8.819, 7.613, 21.484], [6.424, 5.861, 23.502], [2.317, 4.108, 23.078], [7.572, 11.11, 23.069], [4.983, 2.361, 21.977], [8.822, 11.112, 21.484], [2.318, 11.108, 23.075], [1.502, 1.889, 15.283], [3.273, 8.703, 14.538], [2.169, 2.484, 19.488], [3.316, 7.682, 19.334], [2.318, 7.608, 23.078], [4.984, 9.362, 21.977], [3.309, 0.768, 19.303], [7.478, 5.842, 19.501], [-0.471, 5.909, 19.904], [0.61, 9.067, 17.649], [6.371, 2.138, 16.213], [7.267, 5.648, 16.511], [5.158, 8.758, 13.986], [3.188, 6.899, 15.13], [4.982, 0.689, 18.152], [2.338, 8.744, 12.866], [7.318, 7.734, 17.845], [3.805, 10.863, 15.063], [6.272, 9.606, 16.324], [5.772, 2.479, 17.971], [4.701, 5.848, 19.802], [2.769, 4.828, 15.376], [4.819, 4.168, 17.751], [-0.509, 4.467, 17.856], [7.971, 3.826, 15.391], [8.28, 3.08, 12.004], [0.85, 5.858, 18.374], [0.626, 2.516, 17.522], [1.795, 9.659, 15.964], [1.085, 2.318, 13.397], [0.849, 4.571, 14.281], [8.469, 7.311, 16.189]]}, "run_times": ["melt and quench of 2 cells with the learned potential PET-MAD, 64 runs (166 atoms): 3,699 to 5,642 s each on 4 vCPUs (AMD EPYC).", "r²SCAN relaxation in VASP, 128 runs (166 atoms): 1,316 to 18,866 s each on 16 vCPUs (AMD EPYC, Intel Xeon).", "HSE06 single point in VASP, 4 runs (166 atoms): 1,279 to 2,992 s each on 16 vCPUs (AMD EPYC, Intel Xeon)."]}